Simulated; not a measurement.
{"formula": "MgCdPu2O8", "space_group": "Cmmm", "property": "relaxed structure and formation energy", "method": {"name": "r²SCAN", "program": "dft", "known_error": "On compounds of Pa to Cm in our tests, with or without rVV10, it missed over 50 measured formation enthalpies by 0.07 to 0.08 eV per atom and 147 volumes by 2.2% on average."}, "notes": ["A learned potential took the relaxation's first steps, and DFT finished it. No distortion of lower symmetry was looked for, except any that an order of spins or orbitals brings, so the crystal may be unstable against one.", "The values with spin–orbit coupling rest on a further run, with no atom moved and the spins started along c. All the others leave it out. With Pa to Cm we haven't tested the coupling's effect on the formation energy against measurement, and it can differ much between functionals and between programs.", "The hull is built from a list of measured and predicted phases of these elements, in the same method. Most of those were relaxed by a learned potential and then loosely by DFT, which in a few left the potential's cell as it was.", "In our tests the cohesive energies of Th to Cm missed by up to 1 eV per atom.", "The density takes Pu's mass number as 244.", "A label such as O1 counts that element's sites, in the structure's order.", "Our list of phases has no other structure of this formula, so none was compared.", "A partly filled 5f shell has several states in r²SCAN, and a calculation can end in one that is up to 0.1 eV per atom above the lowest, with another gap and another ranking of the magnetic orders.", "The moments on plutonium are the spins alone, without the orbital moment, which opposes the spin and is usually as large or larger. The real moments on plutonium, and their order, may be quite different, or they may vanish.", "Plutonium has no stable isotope, so this crystal is radioactive.", "Its gap is called direct or indirect in the zone of the magnetic cell, which is twice as large as the crystal's primitive cell and folds its bands. r²SCAN puts the filled 5f levels of plutonium too high and the empty ones too low, so the real gap may be much wider than r²SCAN's, as it was by 1.5 to 2 eV in our tests of three dioxides.", "r²SCAN can choose the wrong magnetic order, or give one to a crystal that really has none."], "caution": "Some of these results are doubtful; see the notes after them.", "structure": {"cell": {"a": 6.617, "b": 6.833, "c": 6.943}, "sites": [["Mg", "2a", 0, 0, 0], ["Cd", "2d", 0, 0, 0.5], ["Pu", "4l", 0, 0.5, 0.2448], ["O", "4i", 0, 0.3057, 0], ["O", "4j", 0, 0.3163, 0.5], ["O", "8o", 0.2124, 0, 0.2344]], "relaxed_in": "r²SCAN", "before_relaxation": {"source": "a calculated one from the Alexandria database", "space_group": "Cmmm", "cell": {"a": 6.742, "b": 6.971, "c": 6.912}, "sites": [["Mg", "2a", 0, 0, 0], ["Cd", "2d", 0, 0, 0.5], ["Pu", "4l", 0, 0.5, 0.2447], ["O", "4i", 0, 0.3078, 0], ["O", "4j", 0, 0.319, 0.5], ["O", "8o", 0.2124, 0, 0.2337]]}}, "values": {"formation_energy_eV_per_atom": -2.488, "energy_above_hull_meV_per_atom": 13, "cohesive_energy_eV_per_atom": 5.15, "band_gap_eV": 0.66, "gap_is_direct": false, "least_direct_gap_eV": 0.67, "density_g_per_cm3": 7.96, "volume_Å3_per_atom": 13.08, "magnetic_order": "antiferromagnetic", "kind_of_order_is_decided_in_this_method": true, "net_moment_μB_per_formula_unit": 0.0, "formation_energy_with_spin_orbit_eV_per_atom": -2.566, "band_gap_with_spin_orbit_eV": 0.6, "dimensions_of_bonding": 3, "is_polar": false, "nearest_neighbours_Å": {"Pu–O": 1.9, "Mg–O": 2.09, "Cd–O": 2.16}, "neighbours": {"Mg": "6 O (2 at 2.09 and 4 at 2.15 Å) [MgO₆ octahedron, angles 82 to 98°]", "Cd": "6 O (2 at 2.16 and 4 at 2.32 Å) [CdO₆ octahedron, angles 75 to 105°]", "Pu": "6 O (2 at 1.90, 2 at 2.16 and 2 at 2.17 Å, the nearest two 176° apart) [PuO₆ octahedron, uneven bonds, angles 71 to 107°]", "O1": "1 Mg at 2.09 Å and 2 Pu at 2.16 Å", "O2": "1 Cd at 2.16 Å and 2 Pu at 2.17 Å", "O3": "1 Pu at 1.90 Å, 1 Mg at 2.15 Å and 1 Cd at 2.32 Å"}, "shortest_distances_of_other_pairs_Å": {"Pu–Pu": 3.4, "Mg–Cd": 3.47, "Mg–Pu": 3.72, "Cd–Pu": 3.75}, "lowest_mixture_of_other_formulas": [{"formula": "CdPuO4", "space_group": "Cmmm", "share_of_atoms": 0.5, "formation_energy_eV_per_atom": -2.216, "structure_is_by_analogy": true}, {"formula": "PuO2", "space_group": "Fm-3m", "share_of_atoms": 0.25, "formation_energy_eV_per_atom": -3.581, "structure_is_from": "the Materials Project"}, {"formula": "MgO", "space_group": "Fm-3m", "share_of_atoms": 0.167, "formation_energy_eV_per_atom": -2.973, "structure_is_from": "the Materials Project"}, {"formula": "O2", "space_group": "C2/m", "share_of_atoms": 0.083, "formation_energy_eV_per_atom": -0.028, "structure_is_from": "the Materials Project"}], "energy_above_that_mixture_meV_per_atom": 13}, "notes_on_the_results": {"notes": ["Through its 6 O, Mg shares edges with 2 Cd, and corners with 8 Pu. Through its 6 O, Cd shares edges with 2 Mg, and corners with 8 Pu. Through its 6 O, Pu shares edges with 2 Pu, and corners with 4 Mg and 4 Cd.", "The formation energy is relative to hcp Mg, hcp Cd, distorted δ-Pu (not its usual form, antiferromagnetic in r²SCAN, unlike the real metal) and O₂ molecules.", "In its magnetic order, a distortion strains the crystal by up to 0.5% and shifts atoms by up to 0.05 Å, which is averaged out in the structure that is given.", "Spin–orbit coupling changes the gap by at most a third, and on average narrows the direct gaps by under a third of the least one, so the bands are taken not to be inverted by it."]}, "run_times": {"relaxation_and_ground_state": ["The learned potential PET-OMat, first guess at the structure, which DFT may not use (12 atoms): 7 s on 4 vCPUs (Intel Xeon).", "r²SCAN single point, 8 runs (12 atoms): from 27 s (72 k-points, spin-polarised) to 1.8 min (192 k-points, spin-polarised, light settings) on 4 vCPUs, summing to 7.7 min.", "r²SCAN single point, 30 runs (spin-polarised): from 11 s (24 atoms, 96 k-points, light settings) to 1.8 min (24 atoms, 128 k-points, light settings) on 16 vCPUs, summing to 18 min.", "r²SCAN relaxation, 2 runs (spin-polarised): 47 s (12 atoms, 108 k-points, 8 steps) and 2.5 min (24 atoms, 60 k-points, 11 steps) on 16 vCPUs.", "r²SCAN single point with band energies, 4 runs (24 atoms, spin-polarised): from 16 s (40 k-points, bands at 17 k-points) to 58 s (120 k-points, bands at 135 k-points) on 16 vCPUs (AMD EPYC), summing to 2.2 min.", "r²SCAN+SOC single point with band energies, 2 runs (24 atoms, 40 k-points): 2.9 min (bands at 17 k-points) and 14 min (with a search for the band edges over many further k-points) on 16 vCPUs (AMD EPYC).", "Together these used 11 vCPU-hours."]}}